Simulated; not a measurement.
{"formula": "Ca2CoRuO6", "space_group": "P2_1/c", "property": "a calculation that gave no result", "of": {"calculation": "magnetocrystalline anisotropy", "settings": {"functional": "r2SCAN", "self-consistent": false}}, "method": {"name": "magnetocrystalline anisotropy, for the crystal as relaxed in r²SCAN+U (U = 2.3 eV on Co)", "program": "dft"}, "notes": ["The remaining notes are on the crystal's structure and ground state.", "r²SCAN+U can choose the wrong magnetic order, or give one to a crystal that really has none."], "caution": "The crystal's structure or ground state is in some doubt; see the notes after the results.", "structure": {"cell": {"a": 5.294, "b": 5.409, "c": 9.193, "beta": 125}, "sites": [["Ca", "4e", 0.2371, 0.0514, 0.7487], ["Co", "2a", 0, 0, 0], ["Ru", "2d", 0.5, 0, 0.5], ["O", "4e", 0.161, 0.2062, 0.4578], ["O", "4e", 0.252, 0.7058, 0.4565], ["O", "4e", 0.3321, 0.0198, 0.2488]], "relaxed_in": "r²SCAN+U (U = 2.3 eV on Co)", "starting_structure": "a guess, made by putting other elements into another crystal's structure, and relaxing or resizing it with learned potentials"}, "ground_state": {"method": "r²SCAN+U", "program": "dft", "energy_above_hull_meV_per_atom": 21, "magnetic_order": "ferromagnetic"}, "notes_on_the_results": {"notes": ["The anisotropy is not settled, since second variation couldn't be solved, and self-consistent runs alone aren't made for an order of so low a symmetry. The finest k-mesh has 80 points, with a smearing of 0.05 eV.", "The remaining notes are on the crystal's structure and ground state.", "The crystal has moments on Ru, which has no U, and in our tests on such compounds the gap in r²SCAN+U was typically a third of HSE06's.", "The ground state leaves out spin–orbit coupling, which is strong on Ru, and can change or remove the moments, and with them the order and any gap."]}, "run_times": {"this_calculation": ["r²SCAN single point with force-theorem magnetic anisotropy, stopped by an error (20 atoms, 80 k-points, spin-polarised): 46 s on 16 vCPUs (AMD EPYC).", "r²SCAN single point (20 atoms, 80 k-points, spin-polarised): 36 s on 16 vCPUs (AMD EPYC).", "pymatgen, Ewald sums of magnetic dipoles: 1 s on 4 vCPUs (AMD EPYC).", "Together these used 22 vCPU-minutes."]}}